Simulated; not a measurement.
{"formula": "Mg3Ni2PdIn3", "space_group": "P-62m", "property": "relaxed structure and formation energy", "method": {"name": "r²SCAN", "program": "dft", "known_error": "On alloys and other crystals with few anions or none in our tests, it missed measured formation enthalpies by 0.05 eV per atom and volumes by 1.5% on average. Its competing phases and elements may have used any of our builds. Put on one zero, their energies agreed within 0.13 meV per atom in nine of ten, but about one magnetic run in fifty ended in another state."}, "notes": ["A learned potential took the relaxation's first steps, and DFT finished it. No distortion of lower symmetry was looked for, except any that an order of spins or orbitals brings, so the crystal may be unstable against one.", "The hull is built from a list of measured and predicted phases of these elements, in the same method. Most of those were relaxed by a learned potential and then loosely by DFT, which in a few left the potential's cell as it was.", "In our tests the cohesive energies of 22 transition metals missed by 0.4 eV per atom on average, and a compound carries its elements' errors in proportion.", "The states at the Fermi level are averaged over about 0.1 eV.", "Our list of phases has no other structure of this formula, so none was compared."], "values": {"formation_energy_eV_per_atom": -0.244, "energy_above_hull_meV_per_atom": 84, "cohesive_energy_eV_per_atom": 3.1, "band_gap_eV": 0.0, "states_at_fermi_level_per_eV_per_atom": 0.39, "unenhanced_sommerfeld_coefficient_mJ_per_K2_per_mol_of_atoms": 0.91, "density_g_per_cm3": 6.86, "volume_Å3_per_atom": 17.24, "magnetic_order": "none", "dimensions_of_bonding": 3, "is_polar": false, "nearest_neighbours_Å": {"Mg–Pd": 2.64, "Mg–Ni": 2.73, "Ni–In": 2.82}, "neighbours": {"Mg": "2 Pd at 2.64 Å, 2 Ni at 2.73 Å, 6 In (2 at 2.97 and 4 at 3.04 Å) and 2 Mg at 3.16 Å [anticuboctahedron]", "Ni": "3 Mg at 2.73 Å, 6 In at 2.82 Å and 2 Ni at 3.16 Å", "Pd": "6 Mg at 2.64 Å and 3 In at 2.90 Å", "In": "4 Ni at 2.82 Å, 1 Pd at 2.90 Å, 6 Mg (2 at 2.97 and 4 at 3.04 Å) and 2 In at 3.16 Å"}, "shortest_distances_of_other_pairs_Å": {"Pd–Pd": 3.16}, "lowest_mixture_of_other_formulas": [{"formula": "MgNiIn", "space_group": "Fddd", "share_of_atoms": 0.444, "formation_energy_eV_per_atom": -0.218, "structure_is_from": "Alexandria"}, {"formula": "Mg2PdIn", "space_group": "P4/mmm", "share_of_atoms": 0.296, "formation_energy_eV_per_atom": -0.461, "structure_is_from": "Alexandria"}, {"formula": "Ni2In3", "space_group": "P-3m1", "share_of_atoms": 0.185, "formation_energy_eV_per_atom": -0.223, "structure_is_from": "the Materials Project"}, {"formula": "MgPd", "space_group": "Pm-3m", "share_of_atoms": 0.074, "formation_energy_eV_per_atom": -0.717, "structure_is_from": "the Materials Project"}], "energy_above_that_mixture_meV_per_atom": 84}, "structure": {"cell": {"a": 7.534, "c": 3.156}, "sites": [["Mg", "3f", 0.2815, 0, 0], ["Ni", "2c", "1/3", "2/3", 0], ["Pd", "1b", 0, 0, 0.5], ["In", "3g", 0.6151, 0, 0.5]], "relaxed_in": "r²SCAN", "before_relaxation": {"source": "a calculated one from the Alexandria database", "space_group": "P-62m", "cell": {"a": 7.523, "c": 3.291}, "sites": [["Mg", "3f", 0.2775, 0, 0], ["Ni", "2c", "1/3", "2/3", 0], ["Pd", "1b", 0, 0, 0.5], ["In", "3g", 0.613, 0, 0.5]]}}, "notes_on_the_results": {"notes": ["The formation energy is relative to hcp Mg, ferromagnetic fcc Ni, fcc Pd (ferromagnetic in r²SCAN, unlike the real metal; the moments lower that metal by about 10 meV per Pd atom) and tetragonal In.", "No lower state came from starting with parallel or opposed spins."]}, "run_times": {"relaxation_and_ground_state": ["The learned potential PET-OMat, first guess at the structure, which DFT may not use (9 atoms): 7 s on 4 vCPUs (Intel Xeon).", "r²SCAN single point, 11 runs: from 7 s (9 atoms, 275 k-points, light settings) to 30 s (9 atoms, 784 k-points) on 4 vCPUs (AMD EPYC), summing to 2.9 min.", "r²SCAN single point (18 atoms, 198 k-points, spin-polarised, light settings): 25 s on 16 vCPUs (AMD EPYC).", "r²SCAN relaxation (9 atoms, 300 k-points, 5 steps): 23 s on 4 vCPUs (AMD EPYC).", "r²SCAN single point with band energies (9 atoms, 351 k-points, bands at 152 k-points): 11 s on 16 vCPUs (AMD EPYC).", "Together these used 23 vCPU-minutes."]}}